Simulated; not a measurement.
{"formula": "V5Ge3B", "space_group": "P6_3/mcm", "property": "relaxed structure and formation energy", "method": {"name": "r²SCAN", "program": "dft", "known_error": "On magnetic metals in our tests, it missed measured formation enthalpies by 0.08 eV per atom and volumes by 2% on average. Its competing phases and elements may have used one too. Put on one zero, their energies agreed within 0.13 meV per atom in nine of ten, but about one magnetic run in fifty ended in another state."}, "notes": ["A learned potential took the relaxation's first steps, and DFT finished it. No distortion of lower symmetry was looked for, except any that an order of spins or orbitals brings, so the crystal may be unstable against one.", "The hull is built from a list of measured and predicted phases of these elements, in the same method. Most of those were relaxed by a learned potential and then loosely by DFT, which in a few left the potential's cell as it was.", "In our tests the cohesive energies of 22 transition metals missed by 0.4 eV per atom on average, and a compound carries its elements' errors in proportion.", "The states at the Fermi level are averaged over about 0.1 eV.", "A label such as V1 counts that element's sites, in the structure's order.", "The formation energy is relative to bcc V, diamond Ge and α-rhombohedral B.", "Our list of phases has no other structure of this formula, so none was compared."], "caution": "Some of these results are doubtful; see the notes after them.", "structure": {"cell": {"a": 7.344, "c": 4.902}, "sites": [["V", "4d", "1/3", "2/3", 0], ["V", "6g", 0.2416, 0, 0.25], ["Ge", "6g", 0.5997, 0, 0.25], ["B", "2b", 0, 0, 0]], "relaxed_in": "r²SCAN", "before_relaxation": {"source": "a calculated one from the Materials Project", "space_group": "P6_3/mcm", "cell": {"a": 7.306, "c": 4.91}, "sites": [["V", "4d", "1/3", "2/3", 0], ["V", "6g", 0.2437, 0, 0.25], ["Ge", "6g", 0.6005, 0, 0.25], ["B", "2b", 0, 0, 0]]}}, "values": {"formation_energy_eV_per_atom": -0.503, "energy_above_hull_meV_per_atom": 9, "cohesive_energy_eV_per_atom": 5.08, "band_gap_eV": 0.0, "states_at_fermi_level_per_eV_per_atom": 0.46, "unenhanced_sommerfeld_coefficient_mJ_per_K2_per_mol_of_atoms": 1.08, "density_g_per_cm3": 7.01, "volume_Å3_per_atom": 12.72, "magnetic_order": "antiferromagnetic", "kind_of_order_is_decided_in_this_method": true, "net_moment_μB_per_formula_unit": 0.0, "dimensions_of_bonding": 3, "is_polar": false, "nearest_neighbours_Å": {"V–B": 2.16, "V–V": 2.45, "V–Ge": 2.56}, "neighbours": {"V1": "8 V (2 at 2.45 and 6 at 3.10 Å) and 6 Ge at 2.56 Å", "V2": "2 B at 2.16 Å (69° apart), 5 Ge (2 at 2.56, 1 at 2.63 and 2 at 2.71 Å) and 10 V (4 at 3.03, 2 at 3.07 and 4 at 3.10 Å)", "Ge": "9 V (6 at 2.56, 1 at 2.63 and 2 at 2.71 Å) and 2 Ge at 2.86 Å", "B": "6 V at 2.16 Å [BV₆ octahedron]"}, "lowest_mixture_of_other_formulas": [{"formula": "V10Ge6B", "space_group": "P-31m", "share_of_atoms": 0.84, "formation_energy_eV_per_atom": -0.475, "structure_is_by_analogy": true}, {"formula": "VB", "space_group": "Cmcm", "share_of_atoms": 0.123, "formation_energy_eV_per_atom": -0.917, "structure_is_from": "the Materials Project"}, {"formula": "Ge", "share_of_atoms": 0.037}], "energy_above_that_mixture_meV_per_atom": 9}, "notes_on_the_results": {"notes": ["The relaxed crystal is itself among the listed phases, one from the Materials Project, and the Materials Project or the COD lists a sample in its space group.", "DFT often gives a metal weak moments that the real one lacks, so this one's may not be real."]}, "run_times": {"relaxation_and_ground_state": ["r²SCAN single point (18 atoms, 80 k-points, spin-polarised): 3 s on one H100 GPU.", "r²SCAN single point, 12 runs (18 atoms): from 10 s (175 k-points, light settings) to 1.8 min (490 k-points, spin-polarised) on 4 vCPUs, summing to 8.3 min.", "r²SCAN single point, 12 runs (18 atoms, 175 k-points, spin-polarised, light settings): 9 to 38 s each on 16 vCPUs, summing to 4.3 min.", "r²SCAN relaxation, 2 runs (18 atoms, 200 k-points, 6 steps): 22 to 26 s each on 4 vCPUs.", "r²SCAN relaxation (18 atoms, 200 k-points, spin-polarised, 5 steps): 5 s on one H100 GPU.", "r²SCAN single point, 4 runs (18 atoms, 175 k-points, spin-polarised, light settings): 17 to 34 s each on one H100 GPU, summing to 1.9 min.", "r²SCAN single point, 27 runs (18 atoms, 175 k-points, spin-polarised, light settings): 47 s to 7.3 min each on 16 vCPUs, summing to 63 min.", "r²SCAN single point with band energies (18 atoms, 490 k-points, bands at 152 k-points, spin-polarised): 4.4 min on 16 vCPUs (Intel Xeon).", "Together these used 20 vCPU-hours and 2.0 min of an H100."]}}